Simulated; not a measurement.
{"fragment": "IrF", "formula": "IrF", "covered_by": "N*, 4 in the cell, or 3.9 a nm²", "face": "Ir(111)", "about": "Part of a network of reactions for the thermal atomic layer deposition of Ir on itself. The slab was cut from the crystal at rev-vdW-DF2's lattice (a = 3.859 Å), and is 11.1 Å thick, with its lowest 67% of atoms held. In rev-vdW-DF2's tests of this slab with Cl, CO and an adatom, a finer k-mesh than the energies' moved an energy of adsorption by up to 0.02 eV (1.0%), a wider cell (where the site was the same) by 0.05 eV (2.3%), and more held layers by 0.06 eV (2.9%), where the percentages are of those energies' mean size.", "method": "Plane-wave PAW DFT in our DFT code. rev-vdW-DF2 made the structures and vibrations, from starts that learned potentials proposed, and r²SCAN+rVV10, optB88-vdW and RPBE are single points on those structures. optB88-vdW is close kin to rev-vdW-DF2, so their agreement shows little. RPBE has no dispersion, so it binds large fragments too weakly, to the slab and to each other. A star marks what is adsorbed. Energies are electronic, with no zero-point energy unless they say so. PET-MAD ran with D3 dispersion. The slab is Ir96, with its lowest 64 atoms held, in a cell of 1.03 nm² by 27.5 Å, with a dipole correction. Its k-mesh is 2×2 shifted for structures and 3×3 shifted for energies, which are extrapolated from a Gaussian smearing of 0.2 eV. Each energy had a search for lower electronic states. rev-vdW-DF2's also tested for a magnet, and the other methods have spin only where it found one. In a bond or a structure the slab's atoms are marked (s) and the layer's (l), and z is from the slab's highest atom under the layer alone. Atoms count as bonded within 1.22 times the sum of their covalent radii plus 0.1 Å, and hollows of different stacking aren't told apart. Wavenumbers are with the slab held still, so by the reduced mass the stretch of a bond to one of its atoms is too low, by up to about half where that atom is much the lighter. The layer is held still too, so the stretch of a heavy atom's bond to one of its light atoms can be several times too low. The layer's copies are spectators, and whatever the equation names is added to them. Every structure has that same count, which stay whole on the slab but are arranged anew, and its energy is taken against the layer alone, as its own search arranged it, which needn't be the lowest way. What is added can squeeze the spectators into the rest of a small cell, which can cost more than on a wide face at this coverage. Only a metal atom that is added, bare or in a complex, may bond to spectators, and not if one of its ligands is their like. Any other bond to one counts as another species, and so as another step. Whether such a layer would form, or last at a process's temperature, isn't tested here.", "the_layer_alone_in_rev-vdW-DF2": {"copies_by_their_bonds": {"N to 3 Ir": 4}}, "known_errors": ["Against 9 binding energies of H, O and small molecules on Ru, Rh and Ir, derived from measurements, the mean absolute error was 0.33 eV (29% of the mean size) in rev-vdW-DF2, 0.49 (43%) in r²SCAN+rVV10, 0.33 (29%) in optB88-vdW and 0.29 (25%) in RPBE. In rev-vdW-DF2, all of them were too strong. RPBE's error is mostly that of NH₃ and two alkanes, which it binds too weakly or not at all. In rev-vdW-DF2, 7 differences between them of over 0.2 eV (0.61 on average) were 25% off, and 100% had the right sign. So rev-vdW-DF2 missed our pass mark (0.2 eV and 25%, with differences under 50% off and 85% right in sign). Trends between faces are barely tested. No measured case had a halogen, a precursor or a large ligand, or was on Mo or a compound.", "In all 26 whole reactions that were checked against tabulated enthalpies (of metal halides, carbonyls and RuO₄), all four methods put the way from the gaseous precursor to the film too far uphill, by a mean 1.6 to 1.9 eV a molecule (47% to 57% of the mean size). Their spread doesn't show this error, and how it's shared among the steps is unknown.", "That check is of clean faces. Among spectators only two values were checked, water's binding among O on Ru and CO's barrier to burning among O on Rh (with 0.44 of a layer, against the measured 0.5), and the mean absolute error was 0.18 eV (20% of the mean size) in rev-vdW-DF2, 0.33 (37%) in r²SCAN+rVV10, 0.18 (21%) in optB88-vdW and 0.27 (30%) in RPBE. These are too few for a pass.", "A lower arrangement may exist. A fragment that is no step's reactant has seldom had such a start.", "Of 161 random states and tops on covered faces, a search twice as long from another seed found one lower by over 0.1 eV for 29 (18%), by 1.12 eV at most, and only a higher one for 25. It found one for 1 of the 2 that had none.", "In 14 random cases with no spin in the narrower cells, VASP's r²SCAN+rVV10 gave the saddles' heights over their two ends within 0.008 eV of this program's on average (1.0% of their mean size), and 0.04 eV at worst."], "search": "The learned potential PET-MAD relaxed 72 starts, and then 32 changes to the lowest. Some were set aside, as it broke up (1 start). Another learned potential relaxed the lowest again. DFT relaxed 3 of the proposed structures.", "reaction": "Ir(solid) + HF(g) → IrF* + 0.5 H2(g)", "its_energy_eV": {"covered": {"rev-vdW-DF2": 1.35, "r²SCAN+rVV10": 1.36, "optB88-vdW": 1.2, "RPBE": 1.32, "range": "0.16 eV, 12% of their mean size (0.16 eV without RPBE)", "signs": "agree"}, "clean": {"rev-vdW-DF2": 0.7, "r²SCAN+rVV10": 0.65, "optB88-vdW": 0.57, "RPBE": 0.7}}, "rise_from_the_clean_face_eV": {"rev-vdW-DF2": 0.65, "r²SCAN+rVV10": 0.71, "optB88-vdW": 0.62, "RPBE": 0.62, "range": "0.09 eV, 14% of their mean size (0.09 eV without RPBE)", "signs": "agree"}, "in_rev-vdW-DF2": {"bonded": "Ir to 3 Ir", "bonded_on_the_clean_face": "Ir to 3 Ir", "bonds_to_the_slab_Å": {"Ir1–Ir(s)": [2.47, 2.48, 2.49]}, "own_bonds_Å": {"Ir1–F2": 1.87}, "bader_charge_e": -0.08, "bader_charges_e": {"Ir1": 0.45, "F2": -0.53}, "work_function_eV": {"the_layer_alone": 5.93, "with_it": 6.3}, "wavenumbers_cm-1": "60 62 118 122 164 626", "to_the_nearest_spectators_Å": ["Ir1–N(l) 4.23", "Ir1–N(l) 4.25", "Ir1–N(l) 4.26"], "structure_Å": "Ir1 0.00 0.00 1.94; F2 -0.02 -0.01 3.80; Ir(s) 0.02 -1.57 0.01; Ir(s) -1.40 0.74 0.01; Ir(s) 1.31 0.83 0.01; N(l) 4.06 -0.79 1.08; N(l) -1.29 3.97 1.13; N(l) -2.75 -3.14 1.10"}, "run_times": ["a search for a fragment's layers with the learned potential PET-MAD (116 atoms): 1,474 s on 16 vCPUs (AMD EPYC).", "anneals by molecular dynamics, and relaxations with a learned potential, and not DFT (100 atoms): 90 s on one shared H100.", "relaxations with a learned potential, and not DFT, 2 runs (100 to 102 atoms): 1 s each on one shared H100.", "rev-vdW-DF2 relaxation of a slab in our DFT code, 7 runs (100 to 102 atoms): 60 to 289 s each on 16 vCPUs (AMD EPYC).", "rev-vdW-DF2 single point on a slab in our DFT code, with a search for lower electronic states, 3 runs (100 to 102 atoms): 98 to 841 s each on 16 vCPUs (AMD EPYC, Intel Xeon).", "a search for a fragment's poses with the learned potential PET-MAD (98 atoms): 135 s on 16 vCPUs (AMD EPYC).", "a search for a fragment's poses among spectators with the learned potential PET-MAD (102 atoms): 228 s on 16 vCPUs (AMD EPYC).", "r²SCAN+rVV10 single point on a slab in our DFT code, with a search for lower electronic states, 2 runs (100 to 102 atoms): 194 to 602 s each on 16 vCPUs (AMD EPYC, Intel Xeon).", "optB88-vdW single point on a slab in our DFT code, with a search for lower electronic states, 2 runs (100 to 102 atoms): 56 to 63 s each on 16 vCPUs (AMD EPYC).", "RPBE single point on a slab in our DFT code, with a search for lower electronic states, 2 runs (100 to 102 atoms): 61 to 79 s each on 16 vCPUs (AMD EPYC).", "rev-vdW-DF2 force constants of an adsorbate by finite differences in our DFT code (102 atoms): 395 s on 16 vCPUs (Intel Xeon)."]}